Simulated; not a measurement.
{"what": "The passage of one Si atom through graphene with a four-atom hole (one C and its three neighbours) whose 6 rim atoms each carry one H.", "series": ["Non-metal atoms through graphene with a four-atom hole (one C and its three neighbours) whose 6 rim atoms each carry one H (the atom changes)", "Si atoms through openings in graphene (the opening changes)"], "method": "Plane-wave PAW DFT in VASP 6.6.1, with Gaussian smearing of 0.05 eV, and a correction of the energy for the cell's dipole. Structures, and every value that names no other method, are from r²SCAN+rVV10 on a shifted 2×2 k-mesh, at its own lattice constant. Structures, paths and vibrations are on quicker settings (450 eV, coarser grids and softer datasets), and the values under energies are single points at 500 eV. At each minimum and top the next lower total moment was tried too. So was the next higher, if the free guest and the empty sheet have that much, if moments were opposed, or if the gap for turning a spin was under 1.2 eV. Where a low-lying state had two or more unpaired electrons on separate atoms, one start with those opposed was tried as well. The values of HSE06+D3(BJ), rev-vdW-DF2, RPBE+D3(0) are single points at those structures, from r²SCAN+rVV10's lowest spin state and any of another total within 0.4 eV, and not their own minima or saddles. D3 is added by the library dftd3, with no three-body term. Each value under energies includes the change that r²SCAN+rVV10 gave on a shifted 4×4 k-mesh. The periodic cell is neutral, with one guest, and the sheet free-standing, with no substrate or field. Spin is collinear, with no spin–orbit coupling. Energies are static, with no zero-point or thermal terms, except where they say so.", "search": "The learned potential PET-MAD-S 1.6 proposed the structures: it dropped the atom on up to ten spots of each face (or of one, where they're alike) and put it at 16 random places in the sheet, all within 3.1 Å of the defect's middle, and relaxed 5 ways through, of which 2 had their minima relaxed in DFT. The minima and tops given here were then relaxed in r²SCAN+rVV10, with every atom free and the cell fixed, by our own optimiser. A hop's images were roughly relaxed across it, each with a spring to its proposed place, and its saddle was then converged with no spring. A saddle's order was tested only in the guest's own vibrations. The atom was also dropped into the widest channel in r²SCAN+rVV10 itself, and straight over the potential's best landing if that lay within the sheet and no other drop had reached it. The path is the lowest over all those hops, which may be joined through copies by symmetry. Hops that looked far lower than the highest weren't climbed. No path was tried on which the atom stays behind in place of one of the sheet's, or carries one away, so a lower route may exist.", "lab_check": "This kind missed its only measured barrier: r²SCAN+rVV10 gives 4.2 eV for H through flat graphene, four times the 1.0 eV that one lab infers for it (Sun et al., arXiv:1912.09220), perhaps of another process. H's binding to graphene is within 3% of a value inferred from its lifetime on graphite, and Si's bond in graphene's vacancy within 4% of its imaged length. Six of seven observed sites or moments are right. The exception is H on h-BN, which is seen on B in a thin film, and here rests unbonded. Nothing is checked for the chalcogenides, or for a barrier at a defect.", "known_errors": "The search can miss a lower path or minimum. Two random cases that were searched again, harder and from another seed, gave the same within 1 meV, which is too few to say how often. The cell's size is still untested for atoms. The other functionals are at the main one's lattice constant, so part of their spread is strain. In graphene and h-BN, RPBE gains about 0.8 eV for each Å by which the sheet's bonds lengthen in all, which can be most of a low barrier, and rev-vdW-DF2 a third of that. ", "definitions": "A minimum counts if the guest has pulled none of the sheet's atoms from its place and lies within 3.9 Å of the defect's axis, or else only where no other was found. A landing is the lowest such one that an atom dropped from that side relaxed into, which can lie within the sheet, or any lower one on the paths at over 0.5 Å from the middle on that side, if the way from there has the same top. A barrier is the path's top over that landing, so it leaves out the energy to get away again afterwards. The binding energy is the free atom's and the empty sheet's, less that of the deepest minimum that counts, which needn't lie on the path. A height is over the sheet's middle plane, as that lies about the atom. ", "empty_sheet": {"cell": "C68H6", "lattice_constant_A": 2.456, "faces_are_alike": true, "widest_straight_channel_radius_to_the_nuclei_A": 1.65, "buckling_A": 1.88, "cell_moment_muB": {"r²SCAN+rVV10": 2.0, "HSE06+D3(BJ)": 2.0, "rev-vdW-DF2": 2.0, "RPBE+D3(0)": 2.0}, "about": "It was relaxed from the lowest form that an earlier search, in our DFT code, had found from starts near the plain cut. One whose atoms have hopped to other sites could be lower.", "largest_move_as_the_opening_relaxed_A": 1.59}, "free_atom_moment_muB": {"r²SCAN+rVV10": 2.0, "HSE06+D3(BJ)": 2.0, "rev-vdW-DF2": 2.0, "RPBE+D3(0)": 2.0}, "outcome": "The highest hop stays outside the sheet, on one face, so the crossing itself is easier than the barrier. In r²SCAN+rVV10 the top lies 1.3 eV under the free atom, so the barrier and any rate are only those of moving between two bound sites, and not of getting free. In r²SCAN+rVV10 the opening holds the atom 2.0 eV more tightly than the perfect sheet's face does, so getting away costs more than passing.", "energies": {"barrier_from_above_eV": {"r²SCAN+rVV10": 1.34, "HSE06+D3(BJ)": 1.47, "rev-vdW-DF2": 1.36, "RPBE+D3(0)": 1.25}, "binding_energy_eV": {"r²SCAN+rVV10": 2.59, "HSE06+D3(BJ)": 2.77, "rev-vdW-DF2": 2.83, "RPBE+D3(0)": 2.4}, "top_over_the_free_atom_eV": {"r²SCAN+rVV10": -1.25, "HSE06+D3(BJ)": -1.31, "rev-vdW-DF2": -1.47, "RPBE+D3(0)": -1.16}, "deepest_minimum_over_an_adatom_on_the_perfect_sheet_eV": {"r²SCAN+rVV10": -2.02, "HSE06+D3(BJ)": -2.24, "rev-vdW-DF2": -2.15, "RPBE+D3(0)": -1.97}, "top_over_an_adatom_on_the_perfect_sheet_eV": {"r²SCAN+rVV10": -0.68, "HSE06+D3(BJ)": -0.77, "rev-vdW-DF2": -0.79, "RPBE+D3(0)": -0.73}}, "agreement": {"barrier_from_above": "The 4 functionals span 0.22 eV (16% of r²SCAN+rVV10's value), and agree on the sign.", "binding_energy": "The 4 functionals span 0.43 eV (17% of r²SCAN+rVV10's value), and agree on the sign.", "top_over_the_free_atom": "The 4 functionals span 0.31 eV (25% of r²SCAN+rVV10's value), and agree on the sign."}, "the_guest's_vibrations_per_cm": {"about": "Harmonic, and negative where imaginary. The sheet is held still, so the top's lowest, which is taken as the one along the path, can be real. Those under about 100, or 200 for H, are within the noise.", "at_the_landing_from_above": [133, 334, 409], "at_the_top": [75, 164, 367]}, "what_zero_point_energy_would_add_to_the_barrier_eV": -0.02, "rates": {"about": "Passages a second of an atom at the upper landing, by harmonic transition-state theory with no tunnelling: the prefactor times exp(−barrier/kT). The prefactor has only the guest's own vibrations and zero-point energy, with the sheet held still and soft or imaginary modes taken as at least 50 cm⁻¹, so it's rough, by a factor of ten or more. It leaves out getting away on the far side, and the atom's leaving, pairing or etching the sheet by easier ways.", "at_25_C": {"log10_of_the_prefactor_per_s": 13.0, "log10_of_the_rate_per_s": {"r²SCAN+rVV10": -9.6, "HSE06+D3(BJ)": -11.8, "rev-vdW-DF2": -10.0, "RPBE+D3(0)": -8.1}, "spread_in_decades": 3.7}, "at_400_C": {"log10_of_the_prefactor_per_s": 13.0, "log10_of_the_rate_per_s": {"r²SCAN+rVV10": 2.9, "HSE06+D3(BJ)": 2.0, "rev-vdW-DF2": 2.8, "RPBE+D3(0)": 3.6}, "spread_in_decades": 1.6}}, "landing_from_above": {"height_A": 1.19, "nearest_neighbours_A": {"C": [1.93, 1.93]}, "moment_in_the_guest's_paw_sphere_muB": 0.0, "guest_bader_charge_e": 1.33, "largest_move_of_a_sheet_atom_A": 1.99, "cell_moment_muB": 0}, "top_of_the_path": {"height_A": 1.3, "nearest_neighbours_A": {"C": [1.93]}, "moment_in_the_guest's_paw_sphere_muB": 0.23, "guest_bader_charge_e": 0.83, "largest_move_of_a_sheet_atom_A": 0.92, "cell_moment_muB": {"r²SCAN+rVV10": 0.0, "HSE06+D3(BJ)": 0.0, "rev-vdW-DF2": 0.1, "RPBE+D3(0)": 0.04}, "largest_opposed_moments_in_the_atoms'_spheres_muB": {"r²SCAN+rVV10": [0.22, -0.13], "HSE06+D3(BJ)": [0.23, -0.13], "RPBE+D3(0)": [0.2, -0.09]}, "energy_of_deforming_the_sheet_alone_eV": 1.24}, "path": {"about": "From above to below, in r²SCAN+rVV10 on the quicker settings and the coarser mesh. Energies count from the landing from above, and the images' include the smearing's entropy. Images are only roughly relaxed, on springs, and can lie a few per cent over a saddle. Of two humps in a hop that mirror each other only one was climbed.", "steps": [{"minimum_eV": 0.0, "height_A": 1.19, "nearest_neighbours_A": {"C": [1.93, 1.93]}}, {"hop": "climbed", "top_eV": 0.77, "images_height_A": [1.19, 1.23, 1.41, 1.49, 1.49], "images_eV": [0.0, 0.23, 0.77, 0.7, 0.57], "images_cell_moment_muB": [0.0, 0.0, 0.0, 2.0, 0.0]}, {"minimum_eV": 0.57, "height_A": 1.49, "nearest_neighbours_A": {"C": [2.04, 2.06, 2.1]}}, {"hop": "climbed", "top_eV": 1.38, "images_height_A": [1.49, 1.29, 1.3, 1.08, 1.35], "images_eV": [0.57, 0.91, 1.38, 0.86, 0.53], "images_cell_moment_muB": [0.0, 2.0, 0.0, 0.0, 0.0]}, {"minimum_eV": 0.53, "height_A": 1.35, "nearest_neighbours_A": {"C": [1.94, 1.96]}}, {"hop": "climbed", "top_eV": 0.91, "images_height_A": [1.35, 0.98, 0.51, 0.04, -0.51, -0.98, -1.35], "images_eV": [0.53, 0.63, 0.82, 0.91, 0.8, 0.62, 0.53], "images_cell_moment_muB": [0.0, 0.0, 0.0, 0.0, 0.0, 0.0, 0.0]}, {"minimum_eV": 0.53, "height_A": -1.35, "nearest_neighbours_A": {"C": [1.94, 1.96]}}, {"hop": "a copy of another by symmetry", "top_eV": 1.38, "images_height_A": [-1.35, -1.08, -1.3, -1.29, -1.49], "images_eV": [0.53, 0.86, 1.38, 0.91, 0.57], "images_cell_moment_muB": [0.0, 0.0, 0.0, 2.0, 0.0]}, {"minimum_eV": 0.58, "height_A": -1.49, "nearest_neighbours_A": {"C": [2.04, 2.06, 2.1]}}, {"hop": "it gave no reliable top, but its images lie well under the highest hop's", "highest_image_eV": 0.77}, {"minimum_eV": 0.0, "height_A": -1.19, "nearest_neighbours_A": {"C": [1.93, 1.93]}}], "crosses_this_far_from_the_axis_A": 1.0}, "structures": {"about": "Cartesian positions in Å, from r²SCAN+rVV10, of the guest and then of 24 of the sheet's atoms about its way.", "cell": [[14.737, 0.0, 0.0], [-7.368, 12.762, 0.0], [0.0, 0.0, 14.0]], "empty": ["C -1.37 2.21 0.94", "C -1.26 3.56 0.55", "C 1.23 -2.29 -0.94", "C 2.45 -2.87 -0.55", "C 2.52 0.05 -0.02", "C 3.68 -0.70 -0.20", "C 1.30 2.15 0.02", "C 2.51 1.45 0.00", "C 3.68 -2.13 -0.36", "C -3.67 -0.69 0.26", "C -2.44 -4.26 -0.13", "C -3.65 -2.11 0.00", "C -2.43 -2.83 -0.26", "C -2.55 0.05 0.68", "C -2.54 1.46 0.69", "C 0.00 -4.30 -0.34", "C -1.23 -2.23 -0.68", "C -0.01 -2.93 -0.69", "H -1.23 -1.19 -0.97", "H -1.64 -0.48 0.97", "H -0.53 1.70 1.39", "H 0.41 1.59 -0.17", "H 1.58 -0.44 0.17", "H 1.21 -1.31 -1.39"], "landing_from_above": ["Si 1.56 -0.90 0.60", "C -1.33 2.19 0.81", "C -1.25 3.53 0.45", "C 1.18 -2.20 -0.78", "C 2.48 -2.89 -0.56", "C 2.50 0.08 -0.78", "C 3.74 -0.70 -0.56", "C 1.31 2.20 -0.41", "C 2.50 1.52 -0.46", "C 3.70 -2.14 -0.48", "C -3.68 -0.69 0.45", "C -2.46 -4.26 0.08", "C -3.67 -2.12 0.24", "C -2.46 -2.84 -0.01", "C -2.56 0.05 0.81", "C -2.53 1.46 0.72", "C -0.02 -4.30 -0.17", "C -1.25 -2.24 -0.41", "C -0.06 -2.92 -0.46", "H -1.25 -1.19 -0.69", "H -1.65 -0.45 1.12", "H -0.44 1.66 1.12", "H 0.40 1.68 -0.69", "H 2.03 -0.11 -1.74", "H 1.11 -1.70 -1.74"], "top_of_the_path": ["Si -0.48 -1.19 0.99", "C -1.38 2.22 1.04", "C -1.26 3.56 0.60", "C 1.22 -2.30 -0.98", "C 2.48 -2.88 -0.64", "C 2.54 0.07 -0.19", "C 3.70 -0.69 -0.34", "C 1.31 2.15 0.01", "C 2.53 1.46 -0.09", "C 3.69 -2.13 -0.47", "C -3.69 -0.69 0.38", "C -2.45 -4.24 -0.05", "C -3.65 -2.12 0.16", "C -2.45 -2.83 -0.10", "C -2.62 0.05 0.94", "C -2.55 1.47 0.82", "C 0.02 -4.29 -0.34", "C -1.22 -2.12 -0.53", "C 0.01 -2.93 -0.70", "H -1.41 -1.40 -1.34", "H -2.09 -0.45 1.78", "H -0.53 1.72 1.48", "H 0.41 1.58 -0.13", "H 1.59 -0.40 -0.03", "H 1.19 -1.33 -1.46"]}, "run_times": ["r²SCAN+rVV10 relaxations of the perfect sheet's unit in VASP, at eight lattice constants (2 atoms): 292 s on 8 vCPUs (AMD EPYC).", "r²SCAN+rVV10 relaxation in VASP, with any trials of other spin states, 14 runs (74 to 75 atoms): 2,174 to 15,930 s each on 16 vCPUs (AMD EPYC, Intel Xeon).", "a search for resting places and paths, by the learned potential PET-MAD-S 1.6 (75 atoms): 1,202 s on 8 vCPUs (AMD EPYC).", "r²SCAN+rVV10 relaxation of one image across its path, in VASP, 38 runs (75 atoms): 1,372 to 11,059 s each on 16 vCPUs (AMD EPYC, Intel Xeon).", "r²SCAN+rVV10 search for the lowest crossing of two spin states, in VASP, 13 runs (75 atoms): 3,757 to 18,788 s each on 16 vCPUs (AMD EPYC, Intel Xeon).", "r²SCAN+rVV10 search for a saddle in VASP, with the guest's vibrations and any trials of other spin states there, 10 runs (75 atoms): 2,799 to 14,626 s each on 16 vCPUs (AMD EPYC, Intel Xeon).", "single points in VASP, with any trials of other spin states, by r²SCAN+rVV10, rev-vdW-DF2, RPBE+D3(0), 3 runs (74 to 75 atoms): 3,418 to 9,411 s each on 16 vCPUs (Intel Xeon).", "single points in VASP, with any trials of other spin states, by r²SCAN+rVV10, HSE06+D3(BJ), 3 runs (74 to 75 atoms): 1,633 to 9,113 s each on 32 vCPUs (AMD EPYC, Intel Xeon).", "single points in VASP, with any trials of other spin states, by r²SCAN+rVV10 (74 atoms): 3,585 s on 16 vCPUs (Intel Xeon).", "the guest's vibrations by finite differences, in r²SCAN+rVV10, in VASP (75 atoms): 894 s on 16 vCPUs (AMD EPYC).", "single points in VASP, with any trials of other spin states, by r²SCAN+rVV10, rev-vdW-DF2, RPBE+D3(0) (1 atoms): 624 s on 8 vCPUs (AMD EPYC).", "single points in VASP, with any trials of other spin states, by r²SCAN+rVV10, HSE06+D3(BJ) (1 atoms): 360 s on 8 vCPUs (AMD EPYC).", "single points in VASP, with any trials of other spin states, by r²SCAN+rVV10 (1 atoms): 328 s on 8 vCPUs (AMD EPYC)."]}